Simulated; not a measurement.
{"formula": "CePt2", "space_group": "Fd-3m", "property": "relaxed structure and ground state", "method": {"name": "MS2", "program": "VASP 6.6.1", "in_general": "The crystal is relaxed with density functional theory in VASP, a plane-wave PAW code, using MS2, a meta-GGA functional, with spin. DFT starts from a learned potential's guess (PET-MAD or PET-OMat) where that lies near the starting structure, and from the starting structure too where the guess goes far. A few collinear magnetic orders are tried wherever a moment survives, and the relaxation keeps the starting symmetry unless such an order lowers it. All this is at 0 K, for perfectly ordered crystals, without zero-point energy, spin–orbit coupling, a Hubbard U or long-range dispersion forces. VASP gives the energies, forces and stresses, and our own optimiser moves the atoms and the cell, with the stress corrected for the finite cutoff. In our tests, runs on one structure settled in states up to 0.17 eV per atom apart, and volumes were up to 8% too small.", "caveats": ["In our tests on magnetic metals, MS2's runs in VASP on one structure settled in states up to 0.17 eV per atom apart."]}, "notes": ["Ce's 4f electrons are in the valence. Functionals often place such levels poorly, and we haven't tested MS2 on them."], "structure": {"origin_choice": 2, "cell": {"a": 7.683}, "sites": [["Ce", "8a", 0.125, 0.125, 0.125], ["Pt", "16d", 0.5, 0.5, 0.5]], "relaxed_in": "MS2", "starting_structure": "a calculated one from the Materials Project", "before_relaxation": {"space_group": "Fd-3m", "origin_choice": 2, "cell": {"a": 7.762}, "sites": [["Ce", "8a", 0.125, 0.125, 0.125], ["Pt", "16d", 0.5, 0.5, 0.5]]}}, "values": {"volume_Å3_per_atom": 18.9, "density_g_per_cm3": 15.53, "formation_energy_eV_per_atom": -1.051, "band_gap_eV": 0.0, "magnetic_order": "ferromagnetic", "net_spin_moment_μB_per_formula_unit": 0.97, "largest_atomic_spin_moment_μB": 0.97}, "notes_on_the_results": {"notes": ["Relaxed CePt₂: space group Fd-3m, 6 atoms in the primitive cell, 18.90 Å³ per atom, 15.53 g/cm³", "Neighbours: Ce has 12 Pt at 3.19 Å and 4 Ce at 3.33 Å. Pt has 6 Pt at 2.72 Å and 6 Ce at 3.19 Å [icosahedron].", "Formation energy: −1.051 eV per atom, from fcc Ce (space group Fm-3m) and fcc Pt (space group Fm-3m).", "Magnetism: ferromagnetic, with a net moment of 0.97 μB per formula unit (μ₀M = 0.200 T). The moments within atomic spheres, whose radii are about 0.4 of each atom's shortest bond and so grow with it, are Ce 0.97, Pt −0.04 μB.", "This is the lowest state found from seven collinear starts. On the structure relaxed from parallel spins, rougher runs with fewer k-points give the states these energies in meV per Ce, by the share of Ce–Ce pairs that are opposed: parallel, 0; 1/4 at 3.33 Å and 3/4 at 6.37 Å, +13.0; 3/4 at 3.33 Å and 1/4 at 6.37 Å, +191; all at 3.33 Å and all at 6.37 Å (0.8 μB on Ce), +200. With the full k-points, and relaxed only where that promised a gain, the best other state lies 10.3 meV per Ce higher. The list leaves out further states, from +223 up.", "Band gap (MS2): none, so it is a metal. The density of states at the Fermi level, averaged over about 0.1 eV, is 0.46 per eV per atom. Its spin polarisation is 37%, in favour of the majority spin."]}, "run_times": {"this_calculation": ["VASP, MS2 single point, 13 runs: from 2.3 min (6 atoms, 4×4×4 k-mesh, spin-polarised, light settings) to 25 min (12 atoms, 108 k-points, spin-polarised, light settings) on 4 vCPUs, summing to 1.7 h.", "VASP, MS2 single point, 3 runs (spin-polarised): from 29 min (12 atoms, 256 k-points) to 63 min (24 atoms, 64 k-points, light settings) on 16 vCPUs, summing to 2.1 h.", "The learned potential PET-OMat, finite-difference Hessian to precondition DFT's relaxation (6 atoms): 10 s on 4 vCPUs (AMD EPYC).", "VASP, MS2 relaxation (6 atoms, 6×6×6 k-mesh, spin-polarised, 3 steps): 3.6 min on 16 vCPUs (Intel Xeon).", "VASP, MS2 single point with band energies (6 atoms, 8×8×8 k-mesh, bands at 45 k-points, spin-polarised): 8.1 min on 16 vCPUs (AMD EPYC).", "Together these used 44 vCPU-hours."]}}